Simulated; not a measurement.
{"formula": "Hf2Te3", "space_group": "R-3", "property": "plasma frequency and Fermi velocity", "method": {"name": "r²SCAN+rVV10", "program": "The DFT code and BoltzTraP2 26.3.1", "known_error": "In our tests on 28 metals, its plasma frequencies missed the measured ones by 13% in the median and were mostly too high, most of all in the magnets Fe and FeSn, at 1.7 and 2.6 times the measured."}, "notes": ["BoltzTraP2 interpolated the bands from 371 irreducible k-points. The sums over the Fermi surface are at 300 K, without spin–orbit coupling. The plasma frequency is Drude's, unscreened. All electrons are taken to have one mean free path λ, which isn't calculated. Correlations that make electrons heavier are left out."], "values": {"plasma_frequency_eV": 2.7, "rms_fermi_velocity_1e5_m_per_s": 4.59, "resistivity_times_mean_free_path_1e-16_ohm_m2": 32.0, "lowest_plasma_frequency_eV": 0.78, "highest_plasma_frequency_eV": 3.26, "resistivity_times_mean_free_path_along_best_axis_1e-16_ohm_m2": 22.1, "resistivity_times_mean_free_path_along_worst_axis_1e-16_ohm_m2": 300}, "structure": {"cell": {"a": 6.965, "c": 19.687}, "sites": [["Hf", "3a", 0, 0, 0], ["Hf", "3b", 0, 0, 0.5], ["Hf", "6c", 0, 0, 0.1605], ["Te", "18f", 0.0022, 0.3486, 0.9213]], "relaxed_in": "r²SCAN+rVV10", "starting_structure": "a calculated one from the Materials Project"}, "ground_state": {"method": "r²SCAN+rVV10", "program": "dft", "energy_above_hull_meV_per_atom": 11, "magnetic_order": "none"}, "notes_on_the_results": {"notes": ["The plasma frequency is 3.26 eV in the ab plane and 0.78 along c, with a root mean square of 2.70. On their own k-mesh, these sums have 0.37 states per eV and atom at the Fermi level.", "The resistivity times λ is 22.1 × 10⁻¹⁶ Ω m² in the ab plane and 300 along c, with a harmonic mean of 32.0."]}, "run_times": {"this_property": ["r²SCAN+rVV10 single point with band energies, 5 runs (10 atoms, 196 k-points): from 15 s (bands at 56 k-points) to 28 s (bands at 320 k-points) on 16 vCPUs (AMD EPYC), summing to 1.9 min.", "BoltzTraP2, band interpolation and Boltzmann transport, 3 runs (10 atoms, 4 bands): from 2 s (371 irreducible k-points) to 3 s (138 irreducible k-points) on 4 vCPUs (Intel Xeon), summing to 8 s.", "Together these used 32 vCPU-minutes."]}}